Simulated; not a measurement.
{"formula": "ZrAl2Ge", "space_group": "I4/mmm", "property": "orbital make-up of the electronic states", "method": {"name": "r²SCAN, with Löwdin's projections of the states", "program": "our DFT code", "known_error": "In our tests on 61 crystals, our DFT code and VASP agreed within 0.05 eV on a centre and 1 point on a share nine times in ten, but another choice of orbitals often changes a share by 10 to 60% of itself, and typically moves a centre by 0.1 eV, or by 0.3 for an early metal's d and 0.7 for a metal's p."}, "notes": ["Our DFT code projects the states on free atoms' orbitals, made orthogonal by Löwdin's method, and our own script averages over energy, so counts and shares are approximate.", "A shell's centre is the mean energy of the middle 80% of its filled states, over all its element's atoms, and its marks are the means around their 10% and 90% points. Its count includes its share of the bonds, so a formally empty shell has one too.", "Energies are from the Fermi level, and states are counted down to −17 eV. A shell may have gaps between its marks, so its centre is a mean and needn't be a level. Weight in a distant band can pull a mark far out, and the centre too.", "Densities of states are of both spins, and are converged to about 5%, except beside narrow peaks and in dips. Those at the Fermi level are averaged over about 0.1 eV, so beside a steep edge they take in its tail.", "The rest of the states lies in shells that aren't named, such as most elements' outer s, or in no orbital, as between the atoms. Most metals' empty p shells aren't projected on, so their neighbours' counts and shares take in part of that weight."], "values": {"filled_shells": {"Zr 4d": {"electrons_per_atom": 3.5, "centre_eV": -2.73, "lower_mark_eV": -6.8, "upper_mark_eV": -0.7}, "Al 3p": {"electrons_per_atom": 2.1, "centre_eV": -3.95, "lower_mark_eV": -9.3, "upper_mark_eV": -1.3}, "Ge 4s": {"electrons_per_atom": 1.4, "centre_eV": -8.99, "lower_mark_eV": -11.0, "upper_mark_eV": -3.7}, "Ge 4p": {"electrons_per_atom": 2.6, "centre_eV": -4.0, "lower_mark_eV": -7.2, "upper_mark_eV": -1.5}}, "states_at_the_fermi_level_per_eV_per_atom": 0.4, "mean_states_per_eV_per_atom_in_ranges_from_the_fermi_level": {"−1.5 to 0 eV": 0.29, "−0.3 to 0 eV": 0.32, "0 to 0.3 eV": 0.39, "0 to 1.5 eV": 0.45}, "shares_at_the_fermi_level_percent": {"Zr 4d": 48, "Ge 4p": 26, "Al 3p": 14, "Ge 4s": 1, "the rest": 11}, "states_at_the_fermi_level_per_eV_per_atom_of_its_element": {"Zr 4d": 0.77, "Al 3p": 0.11, "Ge 4s": 0.015, "Ge 4p": 0.42}}, "structure": {"cell": {"a": 3.885, "c": 9.165}, "sites": [["Zr", "2a", 0, 0, 0], ["Al", "4d", 0, 0.5, 0.25], ["Ge", "2b", 0, 0, 0.5]], "relaxed_in": "r²SCAN", "starting_structure": "a calculated one from the Alexandria database"}, "ground_state": {"method": "r²SCAN", "program": "our DFT code", "energy_above_hull_meV_per_atom": 36, "magnetic_order": "none"}, "notes_on_the_results": {"notes": ["Within 1.5 eV of the Fermi level the density of states, per eV and atom and averaged over about 0.1 eV, is highest (0.89) at the upper end of that range. Within 1.5 eV of the Fermi level it is lowest (0.20) at −0.45 eV."]}, "run_times": {"this_property": ["Our DFT code, r²SCAN single point with density of states (4 atoms, 10×10×10 k-mesh, 18×18×18 k-mesh for the density of states): 20 s on 4 vCPUs (AMD EPYC)."]}}